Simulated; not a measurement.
{"formula": "BaZrSe3", "space_group": "P6_3/mmc", "property": "vacancy", "of": {"defect": "Ba vacancy", "charge": 0}, "method": {"name": "r²SCAN+rVV10 supercell, relaxed in a fixed cell", "program": "dft", "known_error": "In 25 pure metals the vacancy's energy was 0.3 eV from the measured one on average and up to 1.1 eV off; no alloy or metallic compound was checked, and of magnetic compounds only two oxides, whose O vacancies were 0.3 and 0.9 eV too high."}, "notes": ["It is in a supercell of 60 atoms that repeats every 12.4 Å.", "In the compound the chemical potential of Ba is at most its element's, and wherever it is lower, the vacancy costs less by as much.", "The remaining notes are on the crystal's structure and ground state.", "A real form can lie above another if it is made at high pressure or temperature. DFT can also misrank two forms, as r²SCAN puts rutile above anatase, and hcp Co above bcc."], "caution": "Some of these results are doubtful; see the notes after them.", "structure": {"cell": {"a": 7.161, "c": 6.389}, "sites": [["Ba", "2c", "1/3", "2/3", 0.25], ["Zr", "2a", 0, 0, 0], ["Se", "6h", 0.8268, 0.6536, 0.25]], "relaxed_in": "r²SCAN+rVV10", "starting_structure": "a calculated one from the Materials Project"}, "values": {"formation_energy_with_its_atom_put_in_its_element_eV": 6.59, "the_same_with_no_atom_moved_eV": 6.79, "element_as": "bcc Ba (space group Im-3m)", "change_of_net_moment_muB": 0.0}, "ground_state": {"method": "r²SCAN+rVV10", "program": "dft", "energy_above_hull_meV_per_atom": 76, "magnetic_order": "none"}, "notes_on_the_results": {"notes": ["Another defect let the crystal relax to a form that is 21 meV per atom lower, so the crystal is unstable at 0 K, and these numbers are for the undistorted form.", "Relaxing moves the nearest atoms: 12 Se by 0.05 Å outwards on average.", "A learned potential (PET-OMat) finds the crystal itself ready to distort, which may be its own error, so DFT started from the undistorted crystal. Other minima weren't looked for, and one may be lower.", "The remaining notes are on the crystal's structure and ground state.", "The crystal lies 76 meV per atom above another structure of this formula, one from the Materials Project in space group Pnma.", "The ground state's bands, in r²SCAN+rVV10, touch or overlap only slightly, and that functional can close a real gap."]}, "run_times": {"this_property": ["The learned potential PET-OMat, relaxations of a supercell with a vacancy (59 atoms, 1 defect position): 83 s on 16 vCPUs (AMD EPYC).", "r²SCAN+rVV10 relaxation in a fixed cell, 2 runs (3×3×3 k-mesh, 5 steps): 61 s (59 atoms) and 81 s (60 atoms) on 16 vCPUs (AMD EPYC).", "r²SCAN+rVV10 single point, 5 runs: from 9 s (10 atoms, 750 k-points) to 96 s (59 atoms, 5×5×5 k-mesh) on 16 vCPUs (AMD EPYC), summing to 5.2 min.", "r²SCAN+rVV10 single point (10 atoms, 162 k-points): 12 s on 4 vCPUs (AMD EPYC).", "Together these used 2.4 vCPU-hours.", "Its runs, timed or not, include those on the perfect crystal, but not any shared ones behind its element's energy."]}}